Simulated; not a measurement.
{"formula": "Mg30FeAlO32", "space_group": "P4/mmm", "property": "effective masses", "method": {"name": "r²SCAN+U without spin–orbit coupling or phonons, as the bare bands' conductivity masses, averaged over each edge's carriers at 300 K", "program": "The DFT code and BoltzTraP2 26.3.1"}, "notes": ["A carrier's mass is the harmonic mean over directions.", "The distance to the next band is the least at one k-point, among the states within 0.1 eV of the edge.", "The masses are averaged over magnetic domains.", "A density-of-states mass is that of one band with both spins which would hold as many carriers.", "The moments are held in their order, which a real crystal may have lost at 300 K. Another order, even of nearly the same energy, can halve or double a heavy mass.", "Values are capped at 50 mₑ. A heavier mass is only rough, and the interpolation's noise can make it far too light.", "The calculated cell is nearly 32 copies of a smaller one. That folds the bands, so the next band can be the same one, brought from another wavevector.", "These masses can depend strongly on the U, and with the same U two codes differed by a quarter in one of our tests. Real carriers in such a crystal may hop as small polarons, which are left out.", "The remaining notes are on the crystal's structure and ground state.", "In our tests on oxides, the gap in r²SCAN with a U missed measured ones by 0.5 eV on average, and was about as often too wide as too narrow.", "r²SCAN+U can choose the wrong magnetic order, or give one to a crystal that really has none."], "caution": "Some of these results are doubtful; see the notes after them.", "values": {"electron_mass_mₑ": 0.38, "electron_density_of_states_mass_mₑ": 0.28, "effective_density_of_conduction_states_at_300_K_per_cm3": 3.7e+18, "distance_to_the_next_conduction_band_of_its_spin_eV": 2.08, "distance_to_the_conduction_bottom_of_the_other_spin_eV": 0.03, "hole_mass_mₑ": "over 50", "hole_masses_by_direction_mₑ": {"in the ab plane": "over 50", "along c": "over 50"}, "hole_density_of_states_mass_mₑ": 17, "effective_density_of_valence_states_at_300_K_per_cm3": 1.7e+21, "distance_to_the_next_valence_band_of_its_spin_eV": 0.04, "distance_to_the_valence_top_of_the_other_spin_eV": 1.13}, "structure": {"cell": {"a": 8.403, "c": 8.424}, "sites": [["Mg", "1a", 0, 0, 0], ["Mg", "1b", 0, 0, 0.5], ["Mg", "2e", 0, 0.5, 0.5], ["Mg", "2f", 0, 0.5, 0], ["Mg", "4j", 0.2511, 0.2511, 0], ["Mg", "4k", 0.25, 0.25, 0.5], ["Mg", "8s", 0.2504, 0, 0.2491], ["Mg", "8t", 0.2518, 0.5, 0.2467], ["Fe", "1c", 0.5, 0.5, 0], ["Al", "1d", 0.5, 0.5, 0.5], ["O", "2g", 0, 0, 0.2515], ["O", "2h", 0.5, 0.5, 0.2802], ["O", "4i", 0, 0.5, 0.2542], ["O", "4l", 0.2488, 0, 0], ["O", "4m", 0.2515, 0, 0.5], ["O", "4n", 0.2391, 0.5, 0], ["O", "4o", 0.2611, 0.5, 0.5], ["O", "8r", 0.2505, 0.2505, 0.2504]], "relaxed_in": "r²SCAN+U (U = 2.5 eV on Fe)", "starting_structure": "a calculated one from the Materials Project"}, "ground_state": {"method": "r²SCAN+U", "program": "dft", "energy_above_hull_meV_per_atom": 40, "magnetic_order": "ferromagnetic", "kind_of_order_is_decided_in_this_method": false}, "notes_on_the_results": {"notes": ["Holes: 880 mₑ in the ab plane and 610 along c, with a harmonic mean of 770. Their density-of-states mass, that of one band with both spins which would hold as many carriers as all their valleys do, is 16.9 mₑ. At the edge's own wavevector, the next band of its spin lies 0.04 eV lower. Among the states within 0.1 eV of the edge, that vertical distance is no smaller. The other spin's edge lies about 1.13 eV lower.", "The remaining notes are on the crystal's structure and ground state.", "The lowest calculated mixture of competing phases rests on the fitted energy of Fe, with which that metal's compounds are usually off by 0.1 eV for each of its atoms, and seldom by over 0.3. Alloys and other metal-rich compounds of Fe are left out in r²SCAN+U, and one of them might lower the mixture.", "The magnetic order is undecided, since the lowest states are too close to rank with confidence. The spins lie 8.4 Å or more apart and hardly couple, so they would be paramagnetic at all but the lowest temperatures."], "on_the_method": {"known_error": "We have no test on magnets or on bands as narrow as its holes', whose masses depend strongly on the functional and the U, and whose real carriers often hop as small polarons."}}, "run_times": {"this_property": ["r²SCAN+U single point with band energies, 8 runs (64 atoms, 96 k-points, spin-polarised): from 55 s (bands at 32 k-points) to 7.1 min (bands at 160 k-points) on 16 vCPUs, summing to 26 min.", "BoltzTraP2, band interpolation and Boltzmann transport (64 atoms, 4 bands, 265 irreducible k-points): 10 s on 4 vCPUs (AMD EPYC).", "Together these used 6.8 vCPU-hours."]}}